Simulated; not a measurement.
{"formula": "CaYAuSi3", "space_group": "Fmmm", "property": "electric field gradients and quadrupole couplings", "method": {"name": "r²SCAN", "program": "dft", "known_error": "These runs use's own PAW data, which differ from the ground state's."}, "notes": ["The gradients are for atoms at rest. Vzz is the tensor's principal value of largest size. A coupling is the size of eQVzz/h, for the isotope's tabulated quadrupole moment Q (Stone, IAEA, INDC(NDS)-0833, 2021). A site's number counts its element's sites in the structure's order.", "Spin–orbit coupling is left out, which can move the gradients at and beside Au. In our tests it moved some heavy elements' by next to nothing, and Bi's in Bi₂Se₃ by over half."], "caution": "Some of these results are doubtful; see the notes after them.", "values": {"sites": {"Ca": {"Vzz_1e21_V_per_m2": -0.83, "asymmetry": 0.48, "isotope": "43Ca", "quadrupole_coupling_size_MHz": 0.824, "highest_NQR_line_MHz": 0.172}, "Y": {"Vzz_1e21_V_per_m2": -1.69, "asymmetry": 0.8}, "Au": {"Vzz_1e21_V_per_m2": 14.9, "asymmetry": 0.12, "Vzz_axis": "along b", "isotope": "197Au", "quadrupole_coupling_size_MHz": 197, "highest_NQR_line_MHz": 98.5}, "Si1": {"Vzz_1e21_V_per_m2": 1.14, "asymmetry": 0.12}, "Si2": {"Vzz_1e21_V_per_m2": 1.52, "asymmetry": 0.31}}}, "structure": {"cell": {"a": 8.199, "b": 8.482, "c": 14.134}, "sites": [["Ca", "8h", 0, 0.249, 0], ["Y", "8f", 0.25, 0.25, 0.25], ["Au", "8i", 0, 0, 0.3336], ["Si", "8i", 0, 0, 0.1646], ["Si", "16n", 0.2458, 0, 0.083]], "relaxed_in": "r²SCAN", "starting_structure": "a calculated one from the Open Quantum Materials Database"}, "ground_state": {"method": "r²SCAN", "program": "dft", "energy_above_hull_meV_per_atom": 26, "magnetic_order": "none"}, "notes_on_the_results": {"notes": ["By Löwdin's projections in the DFT code, Au's d orbitals hold 9.53 electrons, and dxy + dx²−y² − (dxz + dyz)/2 − dz² is −0.10, with z along the axis of Vzz. These counts move charge from anions to cations, so they compare only between sites with like neighbours, and to about 0.03 electron. A positive imbalance makes Vzz more positive, but uneven p orbitals, which aren't counted, often outweigh it.", "The gradient at Au is less sure than the known error says. Those of linear gold(I) were 11 to 38% too small, and those of square-planar gold(III) up to 1.9 mm/s off, most of all where the measured one is near zero.", "At Ca, Y, Si1 and Si2, a coarser mesh of k-points may change the gradient by up to a quarter, or by 0.04 × 10²¹ V/m² where it is small."]}, "run_times": {"this_property": ["r²SCAN single point with electric field gradients (12 atoms, 864 k-points): 60 s on 4 vCPUs (Intel Xeon).", "r²SCAN single point with electric field gradients on a coarser k-mesh as a check (12 atoms, 360 k-points): 56 s on 4 vCPUs (Intel Xeon).", "r²SCAN single point (12 atoms, 360 k-points): 10 s on 16 vCPUs (AMD EPYC).", "Together these used 10 vCPU-minutes."]}}